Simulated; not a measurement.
{"formula": "AgGaCr4Se8", "space_group": "F-43m", "property": "relaxed structure and formation energy", "method": {"name": "r²SCAN", "program": "dft", "known_error": "On compounds other than oxides and halides in our tests, it missed measured formation enthalpies by 0.06 eV per atom and volumes by 1.6% on average. Its competing phases and elements may have used any of our builds. Put on one zero, their energies agreed within 0.13 meV per atom in nine of ten, but about one magnetic run in fifty ended in another state."}, "notes": ["A learned potential took the relaxation's first steps, and DFT finished it. No distortion of lower symmetry was looked for, except any that an order of spins or orbitals brings, so the crystal may be unstable against one.", "The hull is built from a list of measured and predicted phases of these elements, in the same method. Most of those were relaxed by a learned potential and then loosely by DFT, which in a few left the potential's cell as it was.", "In our tests the cohesive energies of 22 transition metals missed by 0.4 eV per atom on average, and a compound carries its elements' errors in proportion.", "A label such as Se1 counts that element's sites, in the structure's order.", "Our list of phases has no other structure of this formula, so none was compared.", "r²SCAN can choose the wrong magnetic order, or give one to a crystal that really has none."], "caution": "Some of these results are doubtful; see the notes after them.", "structure": {"cell": {"a": 10.648}, "sites": [["Ag", "4a", 0, 0, 0], ["Ga", "4c", 0.25, 0.25, 0.25], ["Cr", "16e", 0.6287, 0.6287, 0.6287], ["Se", "16e", 0.3838, 0.3838, 0.3838], ["Se", "16e", 0.8616, 0.8616, 0.8616]], "relaxed_in": "r²SCAN", "before_relaxation": {"source": "a guess, made by putting other elements into another crystal's structure, and relaxing or resizing it with learned potentials", "space_group": "F-43m", "cell": {"a": 10.643}, "sites": [["Ag", "4a", 0, 0, 0], ["Ga", "4c", 0.25, 0.25, 0.25], ["Cr", "16e", 0.6287, 0.6287, 0.6287], ["Se", "16e", 0.3837, 0.3837, 0.3837], ["Se", "16e", 0.8617, 0.8617, 0.8617]]}}, "values": {"formation_energy_eV_per_atom": -0.77, "energy_above_hull_meV_per_atom": 0, "cohesive_energy_eV_per_atom": 3.62, "band_gap_eV": 0.12, "gap_is_direct": true, "least_direct_gap_eV": 0.12, "density_g_per_cm3": 5.6, "volume_Å3_per_atom": 21.56, "magnetic_order": "ferromagnetic", "kind_of_order_is_decided_in_this_method": true, "net_moment_μB_per_formula_unit": 12.0, "dimensions_of_bonding": 3, "is_polar": false, "nearest_neighbours_Å": {"Ga–Se": 2.47, "Cr–Se": 2.48, "Ag–Se": 2.55}, "neighbours": {"Ag": "4 Se at 2.55 Å [AgSe₄ tetrahedron]", "Ga": "4 Se at 2.47 Å [GaSe₄ tetrahedron]", "Cr": "6 Se (3 at 2.48 and 3 at 2.61 Å) [CrSe₆ octahedron, angles 84 to 95°]", "Se1": "1 Ga at 2.47 Å and 3 Cr at 2.61 Å", "Se2": "3 Cr at 2.48 Å and 1 Ag at 2.55 Å"}, "shortest_distances_of_other_pairs_Å": {"Cr–Cr": 3.65}, "lowest_mixture_of_other_formulas": [{"formula": "Cr2Se3", "space_group": "R-3", "share_of_atoms": 0.714, "formation_energy_eV_per_atom": -0.834, "structure_is_from": "the Materials Project"}, {"formula": "AgGaSe2", "space_group": "I-42d", "share_of_atoms": 0.286, "formation_energy_eV_per_atom": -0.542, "structure_is_from": "the Materials Project"}], "energy_above_that_mixture_meV_per_atom": -19}, "notes_on_the_results": {"notes": ["Through its 4 Se, Ag shares corners with 12 Cr. Through its 4 Se, Ga shares corners with 12 Cr. Through its 6 Se, Cr shares edges with 6 Cr, and corners with 3 Ag and 3 Ga.", "The formation energy is relative to fcc Ag, α-Ga, antiferromagnetic bcc Cr and trigonal Se.", "The relaxed crystal is itself among the listed phases, one built by analogy with a form of CuGaCr₄Se₈.", "The gap depends on the magnetic order: on the k-points of the final runs in r²SCAN, an order with opposed spins at +1.1 meV per Cr has a gap about 0.6 eV wider than the given order's.", "The band gap is direct, at Γ. Both edges of the gap belong to the minority spin.", "Calculated moments can open a gap as narrow as this crystal's in one that is really a metal, as r²SCAN's do in TaSe₂, though a real gap may also be wider."]}, "run_times": {"relaxation_and_ground_state": ["The learned potential PET-OMat, first guess at the structure, which DFT may not use (14 atoms): 9 s on 4 vCPUs (AMD EPYC).", "r²SCAN single point, 9 runs: from 14 s (14 atoms, 4×4×4 k-mesh, light settings) to 66 s (28 atoms, 32 k-points, spin-polarised, light settings) on 4 vCPUs (AMD EPYC), summing to 5.3 min.", "r²SCAN single point, 3 runs (28 atoms, spin-polarised): from 22 s (64 k-points) to 46 s (32 k-points, light settings) on 16 vCPUs (AMD EPYC), summing to 94 s.", "r²SCAN relaxation, 2 runs (spin-polarised): 25 s (14 atoms, 5×5×5 k-mesh, 5 steps) and 61 s (28 atoms, 64 k-points, 4 steps) on 16 vCPUs (AMD EPYC).", "r²SCAN single point with band energies (14 atoms, 128 k-points, bands at 32 k-points, spin-polarised): 21 s on 16 vCPUs (AMD EPYC).", "r²SCAN single point with band energies, 2 runs (14 atoms, 128 k-points, bands at 2 k-points, spin-polarised): 30 to 33 s each on 4 vCPUs (AMD EPYC).", "Together these used 79 vCPU-minutes."]}}